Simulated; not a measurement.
{"formula": "Ge", "space_group": "Fd-3m", "property": "an insulator's gap by GW with its levels iterated, and r²SCAN's screening held", "method": {"name": "evGW₀, starting from the crystal as relaxed in r²SCAN", "program": "VASP 6.6.1; our DFT code", "as_run": ["evGW₀, by VASP on top of our DFT code's G₀W₀, on the structure that r²SCAN relaxed in our DFT code, without spin–orbit coupling or phonons. The levels in G are iterated, while the orbitals and the screening stay r²SCAN's."], "by_quantity": ["band gap, least direct gap: evGW₀"], "in_general": "The quasiparticle levels are put back into the Green's function until they reproduce themselves, while the orbitals and the screening stay r²SCAN's. That suits s and p semiconductors, and fails where r²SCAN's bands are poor. Spin–orbit coupling and phonons are left out. On nine simple solids it missed measured gaps, with phonons' effect removed, by 0.1 eV on average and 0.4 at worst. Our DFT code calculates the first step and VASP the further cycles. Our own scripts extrapolate the first step in plane waves and k-points, add the cycles' change, and interpolate onto denser bands."}, "notes": ["evGW₀, by VASP on top of our DFT code's G₀W₀, on the structure that r²SCAN relaxed in our DFT code, without spin–orbit coupling or phonons. The levels in G are iterated, while the orbitals and the screening stay r²SCAN's.", "Convergence: the first step is our DFT code's, extrapolated in its k-mesh and basis. What the cycles add to it is VASP's, on 64 k-points with the screening cut off at 100 eV. The numerical error is about ±0.09 eV, its largest part from the first step's extrapolations."], "caution": "Some of these results are doubtful; see the notes after them.", "values": {"band_gap_by_evGW₀_in_eV": 0.84, "least_direct_gap_by_evGW₀_in_eV": 0.84}, "structure": {"origin_choice": 2, "cell": {"a": 5.673}, "sites": [["Ge", "8a", 0.125, 0.125, 0.125]], "relaxed_in": "r²SCAN", "starting_structure": "a measured one from the Crystallography Open Database"}, "notes_on_the_results": {"notes": ["Band gap by evGW₀: 0.84 eV, direct, at Γ. Other k-points, in another valley or along a flat band, lie so near an edge in energy that whether the gap is direct is too close to tell.", "Between the two edge states r²SCAN gives a gap of 0.37 eV, one step of GW from it gives 0.77 and evGW₀ gives 0.84.", "One step keeps only the share Z of the correction, 0.76 at the top and 0.76 at the bottom, and iterating the levels restores part of the rest."], "on_the_method": {"caveats": ["The numerical error is about ±0.09 eV, its largest part from the first step's extrapolations."], "uncertainty_of_the_calculation": {"band gap": "0.09 eV"}}}, "run_times": {"this_calculation": ["Our DFT code, G₀W₀@r²SCAN quasiparticle energies with their ground state, 6 runs (2 atoms): from 4 s (2×2×2 k-mesh, 118 bands, 100 eV screening cutoff) to 4.6 min (2×2×2 k-mesh, 1,537 bands, 600 eV screening cutoff) on 4 vCPUs (Intel Xeon), summing to 8.7 min.", "Our DFT code, r²SCAN single point with band energies (2 atoms, 8×8×8 k-mesh, bands at 25 k-points): 1 s on 4 vCPUs (Intel Xeon)."]}}